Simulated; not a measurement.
{"formula": "CsCeCdSe3", "space_group": "Cmcm", "property": "the band gap in LAK, TASK, mTASK or HLE17, semilocal stand-ins for a hybrid", "method": {"name": "a meta-GGA made for gaps, starting from the crystal as relaxed in r²SCAN+rVV10", "program": "VASP 6.6.1", "settings": {"functional": "TASK"}, "in_general": "Each meta-GGA is self-consistent on the ground state's structure and magnetic order, without spin–orbit coupling. In our tests against measured gaps, mean errors for s–p semiconductors and wide-gap insulators were: TASK +0.1 and −0.5 eV, mTASK +0.4 and +0.5, LAK −0.2 and −2.4, HLE17 −0.3 and −1.7, and r²SCAN −0.6 and −2.5. All were low for oxides with empty d shells, and TASK averaged −0.7 in oxides and fluorides. VASP gives the levels, and our own scripts find the band edges. Any check in GPAW calls Libxc through a wrapper of our own for LAK and HLE17, and makes some of its PAW files afresh."}, "values": {"band_gap_in_TASK_in_eV": null, "excess_of_the_least_direct_gap_over_the_band_gap_in_TASK_in_eV": null}, "structure": {"cell": {"a": 4.396, "b": 15.705, "c": 11.422}, "sites": [["Cs", "4c", 0, 0.2573, 0.25], ["Ce", "4a", 0, 0, 0], ["Cd", "4c", 0, 0.5404, 0.25], ["Se", "4c", 0, 0.9396, 0.25], ["Se", "8f", 0, 0.3761, 0.5527]], "relaxed_in": "r²SCAN+rVV10", "starting_structure": "a measured one from the Crystallography Open Database"}, "notes_on_the_results": {"notes": ["Band gap in TASK, by VASP, on the structure and in the magnetic order that r²SCAN+rVV10 gave: not settled, since the electrons did not reach self-consistency. VASP's last run ended with a residual of 0.218 in the density, where under 0.02 is needed."]}, "run_times": {"this_calculation": ["VASP, TASK ground state and band-edge search, including its r²SCAN start, with its SCF unconverged (24 atoms, 12 k-points, spin-polarised): 4.4 h on 16 vCPUs (AMD EPYC)."]}}